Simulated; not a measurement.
{"formula": "La3InS6", "space_group": "Cmc2_1", "property": "Pockels effect", "method": {"name": "r²SCAN perturbation theory for χ⁽²⁾, the Raman tensors and the Born charges, and r²SCAN+rVV10 finite displacements for the vibrations at Γ, in a clamped cell at 0 K and at low optical frequency", "program": "The DFT code, with our own scripts for combining those by Veithen, Gonze and Ghosez's formula", "known_error": "In our tests on ten bulk crystals with gaps over 1.5 eV in r²SCAN, a main entry was typically 16% from the measured one and 0.6 to 1.3 times it, but three or four times off against films of AlN and GaN, and other entries were rougher."}, "notes": ["r is in Voigt's notation, with x, y and z along a, b and c. Symmetry gives the entries that aren't listed, and all change sign in the inverted crystal.", "Each largest value is over all polarisations of the light and directions of the field. The field's sense, which isn't given, is the one that makes r positive, and its parts' signs follow that.", "A field E changes the refractive index n by −n³rE/2.", "The remaining notes are on the crystal's structure and ground state.", "The gap in r²SCAN+rVV10 is typically 20 to 30% too narrow, by our tests."], "values": {"largest_r_pm_per_V": 2.35, "largest_n3r_pm_per_V": 35.0, "largest_n3r_over_the_permittivity_along_the_field_pm_per_V": 2.64, "of_the_largest_r": {"light_polarised": "along c", "field": "along c", "electrons_part_pm_per_V": 0.92, "ions_part_pm_per_V": 1.43, "clamped_permittivity_along_the_field": 13.3, "vibrations_that_give_most": [{"frequency_cm-1": 227, "part_pm_per_V": 1.06, "kinetic_energy": "88% on S"}, {"frequency_cm-1": 202, "part_pm_per_V": 0.72, "kinetic_energy": "82% on S and 11% on La"}, {"frequency_cm-1": 207, "part_pm_per_V": -0.58, "kinetic_energy": "83% on S and 16% on La"}]}, "r_pm_per_V": {"r33": 2.35, "r13": -1.4, "r23": -1.23, "r51": -1.2, "r42": -1.1}, "electrons_parts_pm_per_V": {"r33": 0.92, "r13": -0.72, "r23": -0.66, "r51": -0.69, "r42": -0.62}, "ions_parts_pm_per_V": {"r33": 1.43, "r13": -0.67, "r23": -0.57, "r51": -0.51, "r42": -0.48}, "refractive_indices_for_light_polarised": {"along a": 2.399, "along b": 2.381, "along c": 2.46}}, "structure": {"cell": {"a": 11.186, "b": 13.965, "c": 6.84}, "sites": [["La", "4a", 0, 0.101, 0], ["La", "8b", 0.1869, 0.3995, 0.0746], ["In", "4a", 0, 0.303, 0.6111], ["S", "4a", 0, 0.2808, 0.2578], ["S", "4a", 0, 0.4656, 0.7657], ["S", "8b", 0.161, 0.0244, 0.287], ["S", "8b", 0.1686, 0.234, 0.7979]], "relaxed_in": "r²SCAN+rVV10", "starting_structure": "a calculated one from the Open Quantum Materials Database"}, "ground_state": {"method": "r²SCAN+rVV10", "program": "dft", "energy_above_hull_meV_per_atom": 23, "magnetic_order": "none"}, "notes_on_the_results": {"notes": ["The electrons' response keeps r²SCAN's own gap, which is about 2.7 eV on its k-mesh, though a mesh can miss the band edges. The cell is clamped, as above its acoustic resonances, so the part that a piezoelectric strain adds is left out.", "The product n³r is largest for about the same light and field as r.", "The ratio of n³r to the clamped permittivity along the field is largest for about the same light and field as r.", "The remaining notes are on the crystal's structure and ground state.", "The crystal lies 23 meV per atom above another structure of this formula, a measured one (COD 2107394) in space group P2_12_12."]}, "run_times": {"this_property": ["r²SCAN DFPT Raman tensors and χ⁽²⁾ with their ground state (20 atoms, 36 k-points, further k-points of its own for the field's response): 3.4 min on 16 vCPUs (AMD EPYC).", "r²SCAN+rVV10 finite-difference Γ-point phonons with their ground state (20 atoms, 32 k-points): 12 min on 16 vCPUs (Intel Xeon).", "r²SCAN DFPT permittivity and Born charges with their ground state (20 atoms, 32 k-points, further k-points of its own for the field's response): 40 s on 16 vCPUs (Intel Xeon).", "Together these used 4.4 vCPU-hours."]}}